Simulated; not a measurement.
{"formula": "ThNI", "space_group": "P4/nmm", "property": "point defect", "of": {"defect": "interstitial Th"}, "method": {"name": "DD-RSH-CAM supercell at one k-point, with the atoms held where r²SCAN+rVV10 left them after a search in PBEsol, and corrected for its size", "program": "VASP 6.6.1, with our DFT code for the band gap and the permittivities, and pydefect 0.10.1 for the correction", "known_error": "This sort of defect wasn't checked systematically, but donors' levels deeper than 0.1 eV were 0.4 eV from measured ones on average, and anion vacancies' 0.2 eV."}, "notes": ["Charges from +4 to −2 were calculated, in a supercell of 48 atoms whose images lie 11.6 Å apart. There, at one k-point, VASP relaxed 19 defect structures with PBEsol, and then, with r²SCAN+rVV10, the best at each charge that the defect held. A relaxation stops, often at its first step in the second functional, once it is predicted to gain under 4 meV more in the first or 8 meV in the second, and that gain is counted. One that runs out of steps may have up to 50 meV left. The size correction (after Kumagai and Oba) uses a static permittivity of 7 to 22 by axis.", "Each charge's spin was chosen in PBEsol, at a k-point that splits degenerate levels, so a higher one may be the true one. Only a few of its possible places were calculated, so a lower one may have been missed. Only the nearest neighbours are listed, so longer bonds may be left out.", "The remaining notes are on the crystal's structure and ground state.", "The gap in r²SCAN+rVV10 is typically 20 to 30% too narrow, by our tests.", "With spin–orbit coupling a gap in r²SCAN+rVV10 is usually too narrow, so it needn't be nearer the real one than the gap without."], "caution": "Some of these results are doubtful; see the notes after them.", "structure": {"origin_choice": 2, "cell": {"a": 4.108, "c": 9.267}, "sites": [["Th", "2c", 0.25, 0.25, 0.1227], ["N", "2a", 0.75, 0.25, 0], ["I", "2c", 0.25, 0.25, 0.6643]], "relaxed_in": "r²SCAN+rVV10", "starting_structure": "a calculated one from the Materials Project"}, "values": {"host_band_gap_eV": 4.3, "stable_charges": null, "transition_levels": [{"charges": "+4/+3", "above_valence_band_eV": 1.18, "below_conduction_band_eV": 3.11}, {"charges": "+3/+1", "above_valence_band_eV": 2.27, "below_conduction_band_eV": 2.02}, {"charges": "+1/0", "above_valence_band_eV": null, "below_conduction_band_eV": null}, {"charges": "0/-1", "above_valence_band_eV": null, "below_conduction_band_eV": null}]}, "ground_state": {"method": "r²SCAN+rVV10", "program": "our DFT code", "energy_above_hull_meV_per_atom": 0, "magnetic_order": "none"}, "notes_on_the_results": {"notes": ["VASP then ran DD-RSH-CAM on six of the defect's structures and on the perfect cell, with the atoms held. Those are the states that were stable in r²SCAN or might become so, and the hybrid hasn't tested any other charge. The valence-band top is the perfect cell's highest level, moved by r²SCAN's step from its k-point to the true top, and the gap of 4.3 eV is DD-RSH-CAM's by our DFT code. These values leave out spin–orbit coupling, which narrows the ground state's gap by 0.24 eV. DD-RSH-CAM's share of exact exchange falls from 100% at short range to 18% at long range, which is the inverse of the crystal's electronic permittivity, and is half way between at 0.4 Å. Where a band edge is made of f levels, DD-RSH-CAM's gap can be far too wide. In our tests of CeO₂ and ThO₂, whose f shells are empty, it is 5.0 and 7.3 eV, where HSE06 gives 3.6 and 6.1.", "The study in r²SCAN has these doubts. The closed shell at a charge of 0 came out unstable beside a stable open one, from whose structure it wasn't started. So a lower form or spin of it may have been missed, and its energy and levels aren't settled. The hybrid ran only on its structures, so a level beside a charge of 0 isn't settled here either.", "As the Fermi level rises through the gap, the defect's charge seems to go from +4 to +3, then +1, then 0, then −1. (+4/+3) lies 1.18 eV above the valence-band top and 3.11 eV below the conduction-band bottom. (+3/+1) lies 2.27 eV above the valence-band top and 2.02 eV below the conduction-band bottom. It takes more than one electron at once (negative U), and there the charge +2 lies 0.14 eV higher. (+1/0) isn't settled, and came out 3.21 eV above the valence-band top and 1.08 eV below the conduction-band bottom. (0/−1) isn't settled, and came out 3.27 eV above the valence-band top and 1.03 eV below the conduction-band bottom.", "Counting from the valence-band top, the study from r²SCAN+rVV10's energies, in HSE06's gap of 3.7 eV, has (+4/+3) at 1.00 eV; (+3/+2) at 1.84 eV; (+2/+1) at 2.18 eV; (+1/−1) at 2.84 eV. That puts (+4/+3) 2.71 eV, (+3/+2) 1.87 eV, (+2/+1) 1.54 eV and (+1/−1) 0.87 eV below HSE06's conduction-band bottom. Not all of that study's levels are settled.", "At a charge of +4, it has 6 I at 2.84 to 3.27 Å and 1 Th at 3.40 Å. At a charge of +3, with one unpaired electron and 67% of the atoms' spin on one Th, it has 6 I at 2.85 to 3.35 Å and 1 Th at 3.45 Å. At a charge of +1, with one unpaired electron and 63% of the atoms' spin on one Th, it has 5 I at 2.86 to 3.39 Å, and one I atom has moved 1.4 Å away from it. At a charge of 0, it has 5 I at 2.89 to 3.37 Å, and one I atom has moved 1.5 Å away from it. At a charge of −1, with one unpaired electron and 44% of the atoms' spin on one Th, it has 4 I at 2.92 to 3.37 Å and 1 Th at 3.45 Å, and one I atom has moved 1.6 Å away from it.", "Where Th has a partly filled d or f shell, its levels are less sure, since its structures and spins are r²SCAN's, and a hybrid too can misplace such a shell. Much of the conduction-band bottom lies on Th, whose 5f levels r²SCAN+rVV10 misplaces, so the defect's levels are less sure than usual."]}, "run_times": {"this_property": ["Our DFT code, r²SCAN DFPT permittivity and Born charges with their ground state (6 atoms, 64 k-points, 64-point k-mesh for the field's response in a reduced basis): 66 s on 4 vCPUs (Intel Xeon).", "Our DFT code, RPA@r²SCAN dielectric matrix at one q-point with its ground state (6 atoms, 4 k-points, 652 empty bands, 150 eV screening cutoff): 8 s on 16 vCPUs (Intel Xeon).", "Our DFT code, DD-RSH-CAM single point (6 atoms, 36 k-points): 21 s on 16 vCPUs (Intel Xeon).", "Our DFT code, DD-RSH-CAM's screened stand-in single point with band energies (6 atoms, 36 k-points, bands at 2 k-points): 27 s on 16 vCPUs (Intel Xeon).", "Our DFT code, r²SCAN single point, 2 runs (6 atoms): 3 s (64 k-points) and 8 s (256 k-points) on 4 vCPUs (Intel Xeon).", "Our DFT code, r²SCAN single point with band energies, 3 runs (6 atoms): from 4 s (64 k-points, bands at 10 k-points) to 9 s (64 k-points, bands at 55 k-points) on 4 vCPUs (Intel Xeon), summing to 18 s.", "Our DFT code, HSE06 single point with band energies (6 atoms, 36 k-points, bands at 2 k-points): 18 s on 16 vCPUs (Intel Xeon).", "Our DFT code, r²SCAN DFPT Γ-point phonons, permittivity and Born charges with their ground state (6 atoms, 64 k-points, 64-point k-mesh for the field's response in a reduced basis): 2.0 min on 4 vCPUs (Intel Xeon).", "pydefect, finite-size charge corrections, 27 runs: 2 to 3 s each on 4 vCPUs, summing to 64 s.", "Its runs, timed or not, include those on the perfect crystal, and the semilocal search for the defect's structures."]}}